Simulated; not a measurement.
{"formula": "Sr2AlNbO6", "space_group": "Fm-3m", "property": "relaxed structure and ground state", "method": {"name": "r²SCAN+rVV10", "program": "dft", "in_general": "The crystal is relaxed with density functional theory in a plane-wave PAW code, using r²SCAN+rVV10, with spin. That is r²SCAN, a meta-GGA functional, with the nonlocal rVV10 term for dispersion forces. DFT starts from a learned potential's guess (PET-MAD or PET-OMat) where that lies near the starting structure, and from the starting structure too where the guess goes far. A few collinear magnetic orders are tried wherever a moment survives, and the relaxation keeps the starting symmetry unless such an order lowers it. All this is at 0 K, for perfectly ordered crystals, without zero-point energy, spin–orbit coupling or a Hubbard U."}, "structure": {"cell": {"a": 7.767}, "sites": [["Sr", "8c", 0.25, 0.25, 0.25], ["Al", "4a", 0, 0, 0], ["Nb", "4b", 0.5, 0.5, 0.5], ["O", "24e", 0.2453, 0, 0]], "relaxed_in": "r²SCAN+rVV10", "starting_structure": "a calculated one from the Materials Cloud three-dimensional crystals database, as copied in the data set Massive Atomic Diversity", "before_relaxation": {"space_group": "Fm-3m", "cell": {"a": 7.768}, "sites": [["Sr", "8c", 0.25, 0.25, 0.25], ["Al", "4a", 0, 0, 0], ["Nb", "4b", 0.5, 0.5, 0.5], ["O", "24e", 0.2455, 0, 0]]}}, "values": {"volume_Å3_per_atom": 11.72, "density_g_per_cm3": 5.54, "formation_energy_eV_per_atom": -3.366, "cohesive_energy_eV_per_atom": 6.52, "band_gap_eV": 3.5, "least_direct_gap_eV": 3.5, "magnetic_order": "none"}, "notes_on_the_results": {"notes": ["Relaxed Sr₂AlNbO₆: space group Fm-3m, 10 atoms in the primitive cell, 11.72 Å³ per atom, 5.54 g/cm³", "Neighbours: Sr has 12 O at 2.75 Å [SrO₁₂ cuboctahedron]. Al has 6 O at 1.91 Å [AlO₆ octahedron]. Nb has 6 O at 1.98 Å [NbO₆ octahedron]. O has 1 Al at 1.91 Å, 1 Nb at 1.98 Å (Al–O–Nb 180°) and 4 Sr at 2.75 Å. The shortest Sr–Al distance is 3.36 Å, Sr–Nb 3.36 Å, Sr–Sr 3.88 Å and Al–Nb 3.88 Å.", "Formation energy: −3.366 eV per atom, from fcc Sr (space group Fm-3m, ferromagnetic in r²SCAN+rVV10, unlike the real metal; the moments lower it by about 8 meV per atom), fcc Al (space group Fm-3m), bcc Nb (space group Im-3m) and O₂ molecules.", "Magnetism: no moments survive from a start with parallel spins.", "Band gap (r²SCAN+rVV10): 3.50 eV, direct, at Γ."]}, "run_times": {"this_calculation": ["r²SCAN+rVV10 single point, 2 runs (10 atoms): 4 s (4×4×4 k-mesh, spin-polarised) and 8 s (7×7×7 k-mesh) on 4 vCPUs (Intel Xeon).", "r²SCAN+rVV10 relaxation (10 atoms, 4×4×4 k-mesh, 8 steps): 7 s on 4 vCPUs (Intel Xeon).", "r²SCAN+rVV10 single point with band energies, 2 runs (10 atoms, 5×5×5 k-mesh): 4 s (bands at 2 k-points) and 5 s (bands at 32 k-points) on 4 vCPUs (Intel Xeon).", "Together these used 1.9 vCPU-minutes."]}}